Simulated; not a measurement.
{"formula": "La3Rh2Cu4", "space_group": "C2/m", "property": "relaxed structure and formation energy", "method": {"name": "r²SCAN", "program": "dft", "known_error": "On alloys and other crystals with few anions or none in our tests, it missed measured formation enthalpies by 0.05 eV per atom and volumes by 1.5% on average. Its competing phases and elements may have used any of our builds. Put on one zero, their energies agreed within 0.13 meV per atom in nine of ten, but about one magnetic run in fifty ended in another state."}, "notes": ["A learned potential took the relaxation's first steps, and DFT finished it. No distortion of lower symmetry was looked for, except any that an order of spins or orbitals brings, so the crystal may be unstable against one.", "The hull is built from a list of measured and predicted phases of these elements, in the same method. Most of those were relaxed by a learned potential and then loosely by DFT, which in a few left the potential's cell as it was.", "In our tests the cohesive energies of 22 transition metals missed by 0.4 eV per atom on average, and a compound carries its elements' errors in proportion.", "The states at the Fermi level are averaged over about 0.1 eV.", "A label such as La1 counts that element's sites, in the structure's order.", "The formation energy is relative to double hcp La, fcc Rh and fcc Cu.", "Our list of phases has no other structure of this formula, so none was compared."], "values": {"formation_energy_eV_per_atom": -0.392, "energy_above_hull_meV_per_atom": 52, "cohesive_energy_eV_per_atom": 4.64, "band_gap_eV": 0.0, "states_at_fermi_level_per_eV_per_atom": 0.46, "unenhanced_sommerfeld_coefficient_mJ_per_K2_per_mol_of_atoms": 1.07, "density_g_per_cm3": 7.78, "volume_Å3_per_atom": 20.78, "magnetic_order": "none", "dimensions_of_bonding": 3, "is_polar": false, "nearest_neighbours_Å": {"Cu–Cu": 2.41, "Rh–Cu": 2.51, "La–Rh": 3.06}, "neighbours": {"La1": "4 Rh at 3.08 Å, 8 Cu (2 at 3.13, 4 at 3.18 and 2 at 3.20 Å) and 2 La at 3.87 Å", "La2": "4 Rh (2 at 3.06, 1 at 3.12 and 1 at 3.44 Å), 8 Cu at 3.14 to 3.24 Å and 4 La (1 at 3.87, 1 at 4.01 and 2 at 4.06 Å)", "Rh": "3 Cu (1 at 2.51 and 2 at 2.53 Å) and 6 La at 3.06 to 3.44 Å", "Cu1": "1 Cu at 2.41 Å, 2 Rh at 2.53 Å and 6 La (1 at 3.13, 4 at 3.14 and 1 at 3.22 Å)", "Cu2": "2 Cu at 2.41 Å, 1 Rh at 2.51 Å and 6 La at 3.17 to 3.24 Å"}, "lowest_mixture_of_other_formulas": [{"formula": "LaCu5", "space_group": "P6/mmm", "share_of_atoms": 0.444, "formation_energy_eV_per_atom": -0.137, "structure_is_from": "the Materials Project"}, {"formula": "LaRh", "space_group": "P6_3/mmc", "share_of_atoms": 0.444, "formation_energy_eV_per_atom": -0.812, "structure_is_from": "Alexandria"}, {"formula": "LaCu2", "space_group": "P6/mmm", "share_of_atoms": 0.111, "formation_energy_eV_per_atom": -0.195, "structure_is_from": "the Materials Project"}], "energy_above_that_mixture_meV_per_atom": 52}, "structure": {"cell": {"a": 11.045, "b": 4.2, "c": 8.455, "beta": 107.48}, "sites": [["La", "2a", 0, 0, 0], ["La", "4i", 0.3229, 0, 0.3446], ["Rh", "4i", 0.388, 0, 0.7297], ["Cu", "4i", 0.0413, 0, 0.383], ["Cu", "4i", 0.2748, 0, 0.9469]], "relaxed_in": "r²SCAN", "before_relaxation": {"source": "a calculated one from the Alexandria database", "space_group": "C2/m", "cell": {"a": 11.022, "b": 4.26, "c": 8.536, "beta": 108.77}, "sites": [["La", "2a", 0, 0, 0], ["La", "4i", 0.3219, 0, 0.3459], ["Rh", "4i", 0.389, 0, 0.7306], ["Cu", "4i", 0.04, 0, 0.3822], ["Cu", "4i", 0.275, 0, 0.9473]]}}, "notes_on_the_results": {"notes": ["No lower state came from starting with parallel or opposed spins."]}, "run_times": {"relaxation_and_ground_state": ["The learned potential PET-MAD, first guess at the structure, which DFT may not use (9 atoms): 40 s on 4 vCPUs (AMD EPYC).", "r²SCAN single point, 3 runs (9 atoms): from 15 s (200 k-points, light settings) to 17 s (240 k-points, light settings) on 4 vCPUs (AMD EPYC), summing to 49 s.", "r²SCAN single point, 9 runs: from 11 s (9 atoms, 200 k-points, spin-polarised, light settings) to 43 s (18 atoms, 120 k-points, spin-polarised, light settings) on 16 vCPUs (AMD EPYC), summing to 3.1 min.", "r²SCAN relaxation (9 atoms, 240 k-points, 5 steps): 17 s on 16 vCPUs (AMD EPYC).", "r²SCAN single point with band energies (9 atoms, 240 k-points, bands at 369 k-points): 25 s on 16 vCPUs (AMD EPYC).", "Together these used 67 vCPU-minutes."]}}